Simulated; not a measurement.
{"formula": "NH4VO(PO4)·H2O", "space_group": "P2_1", "property": "infrared spectrum", "method": {"name": "r²SCAN+U+rVV10 (U = 1 eV on V), from the harmonic vibrations at Γ and the Born charges, with those charges from Berry phases, and with the electronic permittivity in HSE06", "program": "dft", "known_error": "In our tests of r²SCAN on 200 measured infrared and Raman lines of 41 crystals, half of the frequencies were within 1.6% and nine in ten within 7%, soft ones worst, but no intensity was compared with a measurement; none of those tests was on a magnet."}, "notes": ["In our tests HSE06's electronic permittivity was 5% below the measured one in MnO, and 7 to 25% below PBEsol+U's in four oxides.", "By symmetry, the optical modes are 44A + 43B, seen in both Raman and infrared spectra.", "Only a few kinds of bond are examined in naming a mode's motion, so it may also stretch others.", "The lines are at their harmonic, transverse frequencies. Stability away from Γ wasn't calculated. Intensities are areas, averaged over directions and for a mole of the formula as it's written. A relative one has the largest as 100. Brackets give the direction of the field that is absorbed. Only the main shares of the kinetic energy are given.", "Harmonic stretches of bonds to H lie several per cent above the real ones.", "The remaining notes are on the crystal's structure and ground state.", "r²SCAN+U+rVV10 can choose the wrong magnetic order, or give one to a crystal that really has none.", "A U can give moments to a compound with one d electron that really has none, as it does the metal SrVO₃, and VO₂, whose ions really pair."], "caution": "The crystal's structure or ground state is in some doubt; see the notes after the results.", "structure": {"cell": {"a": 7.666, "b": 4.715, "c": 8.42, "beta": 117.31}, "sites": [["N", "2a", 0.1391, 0, -0.1332], ["H", "2a", 0.0676, 0.0411, 0.419], ["H", "2a", 0.0128, 0.9752, 0.7514], ["H", "2a", 0.1316, 0.18, -0.0665], ["H", "2a", 0.1573, 0.8212, -0.0542], ["H", "2a", 0.243, 0.9339, 0.3807], ["H", "2a", 0.2566, 0.0206, 0.8392], ["V", "2a", 0.3534, 0.4099, 0.5885], ["P", "2a", 0.3867, 0.4648, 0.2198], ["O", "2a", 0.1915, 0.5098, 0.0603], ["O", "2a", 0.1812, 0.1007, 0.4019], ["O", "2a", 0.155, 0.5457, 0.5769], ["O", "2a", 0.3923, 0.5987, 0.396], ["O", "2a", 0.4371, 0.1483, 0.2463], ["O", "2a", 0.4418, 0.133, 0.7852]], "relaxed_in": "r²SCAN+U+rVV10 (U = 1 eV on V)", "starting_structure": "a measured one from the Crystallography Open Database"}, "values": {"infrared_active_lines": 87, "strongest_line_cm-1": 3326, "its_intensity_km_per_mol": 2428, "total_intensity_km_per_mol": 15363, "highest_polar_longitudinal_frequency_cm-1": 3549, "lines": [{"frequency_cm-1": 73, "symmetry": "A (∥ b)", "relative_intensity": 0, "raman_active": true, "kinetic_energy": "O 61%, P 17%, V 15%"}, {"frequency_cm-1": 89, "symmetry": "B (⊥ b)", "relative_intensity": 0, "raman_active": true, "kinetic_energy": "O 47%, V 24%"}, {"frequency_cm-1": 112, "symmetry": "B (⊥ b)", "relative_intensity": 0, "raman_active": true, "kinetic_energy": "O 75%"}, {"frequency_cm-1": 120, "symmetry": "A (∥ b)", "relative_intensity": 0, "raman_active": true, "kinetic_energy": "O 76%"}, {"frequency_cm-1": 134, "symmetry": "A (∥ b)", "relative_intensity": 0, "raman_active": true, "kinetic_energy": "O 40%, V 30%, N 17%"}, {"frequency_cm-1": 143, "symmetry": "B (⊥ b)", "relative_intensity": 0, "raman_active": true, "kinetic_energy": "O 82%"}, {"frequency_cm-1": 146, "symmetry": "A (∥ b)", "relative_intensity": 0, "raman_active": true, "kinetic_energy": "O 64%, N 24%"}, {"frequency_cm-1": 155, "symmetry": "B (⊥ b)", "relative_intensity": 0, "raman_active": true, "kinetic_energy": "N 46%, O 28%", "motion": "shifts NH₄ groups"}, {"frequency_cm-1": 166, "symmetry": "A (∥ b)", "relative_intensity": 1, "raman_active": true, "kinetic_energy": "O 57%, N 26%"}, {"frequency_cm-1": 186, "symmetry": "A (∥ b)", "relative_intensity": 0, "raman_active": true, "kinetic_energy": "O 51%, V 28%"}, {"frequency_cm-1": 201, "symmetry": "A (∥ b)", "relative_intensity": 0, "raman_active": true, "kinetic_energy": "O 57%, N 17%"}, {"frequency_cm-1": 203, "symmetry": "B (⊥ b)", "relative_intensity": 1, "raman_active": true, "kinetic_energy": "O 40%, N 36%"}, {"frequency_cm-1": 213, "symmetry": "B (⊥ b)", "relative_intensity": 3, "raman_active": true, "kinetic_energy": "O 45%, N 35%"}, {"frequency_cm-1": 215, "symmetry": "A (∥ b)", "relative_intensity": 0, "raman_active": true, "kinetic_energy": "O 47%, N 34%"}, {"frequency_cm-1": 226, "symmetry": "B (⊥ b)", "relative_intensity": 1, "raman_active": true, "kinetic_energy": "O 67%, N 18%"}, {"frequency_cm-1": 237, "symmetry": "A (∥ b)", "relative_intensity": 0, "raman_active": true, "kinetic_energy": "O 47%, N 31%"}, {"frequency_cm-1": 244, "symmetry": "B (⊥ b)", "relative_intensity": 3, "raman_active": true, "kinetic_energy": "O 74%"}, {"frequency_cm-1": 248, "symmetry": "A (∥ b)", "relative_intensity": 2, "raman_active": true, "kinetic_energy": "O 62%, N 23%"}, {"frequency_cm-1": 254, "symmetry": "B (⊥ b)", "relative_intensity": 6, "raman_active": true, "kinetic_energy": "O 58%"}, {"frequency_cm-1": 262, "symmetry": "A (∥ b)", "relative_intensity": 0, "raman_active": true, "kinetic_energy": "O 71%", "motion": "shifts H₂O groups"}, {"frequency_cm-1": 275, "symmetry": "B (⊥ b)", "relative_intensity": 0, "raman_active": true, "kinetic_energy": "O 72%, H 15%"}, {"frequency_cm-1": 294, "symmetry": "B (⊥ b)", "relative_intensity": 0, "raman_active": true, "kinetic_energy": "O 72%"}, {"frequency_cm-1": 299, "symmetry": "A (∥ b)", "relative_intensity": 2, "raman_active": true, "kinetic_energy": "O 75%"}, {"frequency_cm-1": 301, "symmetry": "B (⊥ b)", "relative_intensity": 1, "raman_active": true, "kinetic_energy": "O 55%, V 35%"}, {"frequency_cm-1": 318, "symmetry": "A (∥ b)", "relative_intensity": 4, "raman_active": true, "kinetic_energy": "O 77%"}, {"frequency_cm-1": 324, "symmetry": "B (⊥ b)", "relative_intensity": 2, "raman_active": true, "kinetic_energy": "H 61%, O 27%", "motion": "turns NH₄ groups"}, {"frequency_cm-1": 334, "symmetry": "A (∥ b)", "relative_intensity": 1, "raman_active": true, "kinetic_energy": "H 75%", "motion": "turns NH₄ groups"}, {"frequency_cm-1": 336, "symmetry": "B (⊥ b)", "relative_intensity": 0, "raman_active": true, "kinetic_energy": "O 64%, H 21%"}, {"frequency_cm-1": 344, "symmetry": "A (∥ b)", "relative_intensity": 4, "raman_active": true, "kinetic_energy": "V 49%, O 44%"}, {"frequency_cm-1": 365, "symmetry": "A (∥ b)", "relative_intensity": 0, "raman_active": true, "kinetic_energy": "O 56%, H 23%"}, {"frequency_cm-1": 383, "symmetry": "B (⊥ b)", "relative_intensity": 0, "raman_active": true, "kinetic_energy": "O 73%"}, {"frequency_cm-1": 404, "symmetry": "A (∥ b)", "relative_intensity": 3, "raman_active": true, "kinetic_energy": "O 44%, V 25%, H 21%"}, {"frequency_cm-1": 407, "symmetry": "B (⊥ b)", "relative_intensity": 2, "raman_active": true, "kinetic_energy": "H 76%, O 19%", "motion": "turns NH₄ groups"}, {"frequency_cm-1": 413, "symmetry": "A (∥ b)", "relative_intensity": 0, "raman_active": true, "kinetic_energy": "O 51%, H 42%"}, {"frequency_cm-1": 417, "symmetry": "B (⊥ b)", "relative_intensity": 2, "raman_active": true, "kinetic_energy": "O 59%, V 32%"}, {"frequency_cm-1": 422, "symmetry": "A (∥ b)", "relative_intensity": 4, "raman_active": true, "kinetic_energy": "O 57%, H 25%"}, {"frequency_cm-1": 463, "symmetry": "A (∥ b)", "relative_intensity": 0, "raman_active": true, "kinetic_energy": "H 89%", "motion": "turns NH₄ groups"}, {"frequency_cm-1": 466, "symmetry": "B (⊥ b)", "relative_intensity": 2, "raman_active": true, "kinetic_energy": "O 33%, V 29%, H 28%"}, {"frequency_cm-1": 473, "symmetry": "B (⊥ b)", "relative_intensity": 0, "raman_active": true, "kinetic_energy": "H 72%", "motion": "turns NH₄ groups"}, {"frequency_cm-1": 487, "symmetry": "A (∥ b)", "relative_intensity": 7, "raman_active": true, "kinetic_energy": "O 80%"}, {"frequency_cm-1": 499, "symmetry": "B (⊥ b)", "relative_intensity": 3, "raman_active": true, "kinetic_energy": "O 86%"}, {"frequency_cm-1": 516, "symmetry": "A (∥ b)", "relative_intensity": 0, "raman_active": true, "kinetic_energy": "O 62%, H 23%"}, {"frequency_cm-1": 537, "symmetry": "B (⊥ b)", "relative_intensity": 4, "raman_active": true, "kinetic_energy": "O 79%"}, {"frequency_cm-1": 552, "symmetry": "A (∥ b)", "relative_intensity": 2, "raman_active": true, "kinetic_energy": "H 55%, O 33%", "motion": "turns H₂O groups"}, {"frequency_cm-1": 559, "symmetry": "B (⊥ b)", "relative_intensity": 10, "raman_active": true, "kinetic_energy": "H 66%, O 27%", "motion": "turns H₂O groups"}, {"frequency_cm-1": 591, "symmetry": "B (⊥ b)", "relative_intensity": 2, "raman_active": true, "kinetic_energy": "O 58%, H 23%"}, {"frequency_cm-1": 597, "symmetry": "A (∥ b)", "relative_intensity": 0, "raman_active": true, "kinetic_energy": "O 64%, H 16%"}, {"frequency_cm-1": 656, "symmetry": "B (⊥ b)", "relative_intensity": 11, "raman_active": true, "kinetic_energy": "O 59%, P 26%"}, {"frequency_cm-1": 668, "symmetry": "A (∥ b)", "relative_intensity": 12, "raman_active": true, "kinetic_energy": "O 65%, P 22%"}, {"frequency_cm-1": 699, "symmetry": "A (∥ b)", "relative_intensity": 0, "raman_active": true, "kinetic_energy": "H 84%, O 16%", "motion": "turns H₂O groups"}, {"frequency_cm-1": 709, "symmetry": "B (⊥ b)", "relative_intensity": 18, "raman_active": true, "kinetic_energy": "H 78%, O 16%", "motion": "turns H₂O groups"}, {"frequency_cm-1": 858, "symmetry": "A (∥ b)", "relative_intensity": 0, "raman_active": true, "kinetic_energy": "H 79%, O 15%", "motion": "turns H₂O groups"}, {"frequency_cm-1": 860, "symmetry": "B (⊥ b)", "relative_intensity": 4, "raman_active": true, "kinetic_energy": "H 83%", "motion": "turns H₂O groups"}, {"frequency_cm-1": 889, "symmetry": "A (∥ b)", "relative_intensity": 1, "raman_active": true, "kinetic_energy": "O 59%, P 26%", "motion": "stretches P–O"}, {"frequency_cm-1": 905, "symmetry": "B (⊥ b)", "relative_intensity": 33, "raman_active": true, "kinetic_energy": "O 68%, P 16%", "motion": "stretches P–O"}, {"frequency_cm-1": 962, "symmetry": "A (∥ b)", "relative_intensity": 3, "raman_active": true, "kinetic_energy": "O 83%, P 16%", "motion": "stretches P–O"}, {"frequency_cm-1": 967, "symmetry": "B (⊥ b)", "relative_intensity": 2, "raman_active": true, "kinetic_energy": "O 72%, P 24%", "motion": "stretches P–O"}, {"frequency_cm-1": 973, "symmetry": "B (⊥ b)", "relative_intensity": 30, "raman_active": true, "kinetic_energy": "O 75%, V 17%"}, {"frequency_cm-1": 1002, "symmetry": "A (∥ b)", "relative_intensity": 0, "raman_active": true, "kinetic_energy": "O 70%, V 23%"}, {"frequency_cm-1": 1027, "symmetry": "A (∥ b)", "relative_intensity": 40, "raman_active": true, "kinetic_energy": "O 72%, P 28%", "motion": "stretches P–O"}, {"frequency_cm-1": 1039, "symmetry": "B (⊥ b)", "relative_intensity": 0, "raman_active": true, "kinetic_energy": "O 73%, P 26%", "motion": "stretches P–O"}, {"frequency_cm-1": 1156, "symmetry": "B (⊥ b)", "relative_intensity": 33, "raman_active": true, "kinetic_energy": "O 56%, P 42%", "motion": "stretches P–O"}, {"frequency_cm-1": 1183, "symmetry": "A (∥ b)", "relative_intensity": 2, "raman_active": true, "kinetic_energy": "O 56%, P 43%", "motion": "stretches P–O"}, {"frequency_cm-1": 1444, "symmetry": "A (∥ b)", "relative_intensity": 0, "raman_active": true, "kinetic_energy": "H 88%", "motion": "bends NH₄ groups"}, {"frequency_cm-1": 1447, "symmetry": "B (⊥ b)", "relative_intensity": 4, "raman_active": true, "kinetic_energy": "H 86%", "motion": "bends NH₄ groups"}, {"frequency_cm-1": 1458, "symmetry": "A (∥ b)", "relative_intensity": 6, "raman_active": true, "kinetic_energy": "H 88%", "motion": "bends NH₄ groups"}, {"frequency_cm-1": 1460, "symmetry": "B (⊥ b)", "relative_intensity": 2, "raman_active": true, "kinetic_energy": "H 87%", "motion": "bends NH₄ groups"}, {"frequency_cm-1": 1530, "symmetry": "A (∥ b)", "relative_intensity": 0, "raman_active": true, "kinetic_energy": "H 88%", "motion": "bends NH₄ groups"}, {"frequency_cm-1": 1531, "symmetry": "B (⊥ b)", "relative_intensity": 7, "raman_active": true, "kinetic_energy": "H 88%", "motion": "bends NH₄ groups"}, {"frequency_cm-1": 1597, "symmetry": "A (∥ b)", "relative_intensity": 3, "raman_active": true, "kinetic_energy": "H 93%", "motion": "bends H₂O groups"}, {"frequency_cm-1": 1615, "symmetry": "B (⊥ b)", "relative_intensity": 0, "raman_active": true, "kinetic_energy": "H 93%", "motion": "bends H₂O groups"}, {"frequency_cm-1": 1727, "symmetry": "A (∥ b)", "relative_intensity": 0, "raman_active": true, "kinetic_energy": "H 100%", "motion": "bends NH₄ groups"}, {"frequency_cm-1": 1733, "symmetry": "B (⊥ b)", "relative_intensity": 0, "raman_active": true, "kinetic_energy": "H 100%", "motion": "bends NH₄ groups"}, {"frequency_cm-1": 1736, "symmetry": "A (∥ b)", "relative_intensity": 0, "raman_active": true, "kinetic_energy": "H 100%", "motion": "bends NH₄ groups"}, {"frequency_cm-1": 1742, "symmetry": "B (⊥ b)", "relative_intensity": 0, "raman_active": true, "kinetic_energy": "H 100%", "motion": "bends NH₄ groups"}, {"frequency_cm-1": 3004, "symmetry": "A (∥ b)", "relative_intensity": 54, "raman_active": true, "kinetic_energy": "H 92%", "motion": "stretches N–H antisymmetrically"}, {"frequency_cm-1": 3014, "symmetry": "B (⊥ b)", "relative_intensity": 24, "raman_active": true, "kinetic_energy": "H 92%", "motion": "stretches N–H antisymmetrically"}, {"frequency_cm-1": 3177, "symmetry": "A (∥ b)", "relative_intensity": 22, "raman_active": true, "kinetic_energy": "H 95%", "motion": "stretches N–H"}, {"frequency_cm-1": 3185, "symmetry": "B (⊥ b)", "relative_intensity": 16, "raman_active": true, "kinetic_energy": "H 96%", "motion": "stretches N–H"}, {"frequency_cm-1": 3211, "symmetry": "A (∥ b)", "relative_intensity": 0, "raman_active": true, "kinetic_energy": "H 92%", "motion": "stretches N–H antisymmetrically"}, {"frequency_cm-1": 3215, "symmetry": "B (⊥ b)", "relative_intensity": 52, "raman_active": true, "kinetic_energy": "H 92%", "motion": "stretches N–H antisymmetrically"}, {"frequency_cm-1": 3304, "symmetry": "A (∥ b)", "relative_intensity": 9, "raman_active": true, "kinetic_energy": "H 94%", "motion": "stretches O–H"}, {"frequency_cm-1": 3326, "symmetry": "B (⊥ b)", "relative_intensity": 100, "raman_active": true, "kinetic_energy": "H 94%", "motion": "stretches O–H"}, {"frequency_cm-1": 3529, "symmetry": "A (∥ b)", "relative_intensity": 12, "raman_active": true, "kinetic_energy": "H 93%", "motion": "stretches N–H antisymmetrically"}, {"frequency_cm-1": 3530, "symmetry": "B (⊥ b)", "relative_intensity": 29, "raman_active": true, "kinetic_energy": "H 93%", "motion": "stretches N–H antisymmetrically"}, {"frequency_cm-1": 3536, "symmetry": "B (⊥ b)", "relative_intensity": 7, "raman_active": true, "kinetic_energy": "H 94%", "motion": "stretches O–H"}, {"frequency_cm-1": 3536, "symmetry": "A (∥ b)", "relative_intensity": 13, "raman_active": true, "kinetic_energy": "H 93%", "motion": "stretches O–H"}]}, "ground_state": {"method": "r²SCAN+U+rVV10", "program": "dft", "energy_above_hull_meV_per_atom": 19, "magnetic_order": "ferromagnetic", "kind_of_order_is_decided_in_this_method": false}, "notes_on_the_results": {"notes": ["The Born charges, as means over directions and each element's atoms, are −0.76 for N, 0.58 for H, 3.39 for V, 3.54 for P and −1.61 for O. A line's dipole needn't follow from the mean Born charges, since their principal values run from 0.20 to 1.69 for H and from −3.36 to −0.69 for O.", "The remaining notes are on the crystal's structure and ground state.", "The crystal's relaxation moved far from the starting structure.", "Its cell's a ends 13% longer than in the measured structure from which it began, which is beyond the usual error.", "The magnetic order is undecided, since the lowest states are too close to rank with confidence."]}, "run_times": {"this_property": ["r²SCAN+U+rVV10 finite-difference Γ-point phonons with their ground state (30 atoms, 60 k-points, spin-polarised): 18 min on 16 vCPUs (AMD EPYC).", "r²SCAN+U+rVV10 single point with Berry-phase polarisation, 91 runs (30 atoms, 96 k-points, spin-polarised): 15 to 52 s each on 16 vCPUs, summing to 37 min.", "HSE06 single point (30 atoms, 24 k-points, spin-polarised): 3.9 min on 16 vCPUs (AMD EPYC).", "HSE06 DFPT permittivity and Born charges with their ground state (30 atoms, 24 k-points, further k-points of its own for the field's response, spin-polarised): 11 min on 32 vCPUs (Intel Xeon).", "Together these used 22 vCPU-hours."]}}